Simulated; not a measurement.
{"formula": "CsPaH2Cl8", "space_group": "P-1", "property": "relaxed structure and formation energy", "method": {"name": "r²SCAN+rVV10", "program": "dft", "known_error": "On compounds of Pa to Cm in our tests, with or without rVV10, it missed over 50 measured formation enthalpies by 0.07 to 0.08 eV per atom and 147 volumes by 2.2% on average. Its competing phases and elements may have used any of our builds. Put on one zero, their energies agreed within 0.13 meV per atom in nine of ten, but about one magnetic run in fifty ended in another state."}, "notes": ["DFT took every step of the relaxation. No distortion of lower symmetry was looked for, except any that an order of spins or orbitals brings, so the crystal may be unstable against one.", "The values with spin–orbit coupling rest on a further run, with no atom moved. All the others leave it out. With Pa to Cm we haven't tested the coupling's effect on the formation energy against measurement, and it can differ much between functionals and between programs.", "The hull is built from a list of measured and predicted phases of these elements, in the same method. Most of those were relaxed by a learned potential and then loosely by DFT, which in a few left the potential's cell as it was.", "In our tests the cohesive energies of Th to Cm missed by up to 1 eV per atom.", "A label such as Cl1 counts that element's sites, in the structure's order.", "The formation energy is relative to bcc Cs, tetragonal Pa, H₂ molecules and Cl₂ molecules.", "Our list of phases has no other structure of this formula, so none was compared.", "Few compounds of Pa have been made, so a missing competing phase is likelier than usual.", "Protactinium has no stable isotope, so this crystal is radioactive.", "Where empty 5f levels set the gap, that in r²SCAN+rVV10 can be far narrower than a hybrid functional's, and we haven't tested it against measurement.", "With spin–orbit coupling a gap in r²SCAN+rVV10 is usually too narrow, so it needn't be nearer the real one than the gap without."], "caution": "Some of these results are doubtful; see the notes after them.", "values": {"formation_energy_eV_per_atom": -1.749, "energy_above_hull_meV_per_atom": 8, "cohesive_energy_eV_per_atom": 3.65, "band_gap_eV": 2.91, "gap_is_direct": true, "least_direct_gap_eV": 2.91, "density_g_per_cm3": 3.36, "volume_Å3_per_atom": 26.79, "magnetic_order": "none", "formation_energy_with_spin_orbit_eV_per_atom": -1.757, "band_gap_with_spin_orbit_eV": 2.77, "least_direct_gap_with_spin_orbit_eV": 2.77, "dimensions_of_bonding": 3, "is_polar": false, "nearest_neighbours_Å": {"H–Cl": 1.29, "Pa–Cl": 2.54, "Cs–Cl": 3.63}, "neighbours": {"Cs": "12 Cl at 3.63 to 3.76 Å [CsCl₁₂ cuboctahedron]", "Pa": "6 Cl (2 at 2.54, 2 at 2.55 and 2 at 2.57 Å) [PaCl₆ octahedron]", "H": "1 Cl at 1.29 Å, facing 1 Cl at 2.40 Å (Cl–H···Cl 160°)", "Cl1": "1 H at 1.29 Å and 2 Cs at 3.64 and 3.69 Å (Cs–Cl–Cs 120°)", "Cl2": "1 Pa at 2.54 Å and 1 Cs at 3.63 Å", "Cl3": "1 H at 2.40 Å (bonded to another atom), 1 Pa at 2.57 Å and 1 Cs at 3.71 Å", "Cl4": "1 Pa at 2.55 Å and 2 Cs at 3.70 and 3.76 Å"}, "lowest_mixture_of_other_formulas": [{"formula": "CsPaCl6", "space_group": "C2/c", "share_of_atoms": 0.667, "formation_energy_eV_per_atom": -2.32, "structure_is_by_analogy": true}, {"formula": "HCl", "space_group": "Cmc2_1", "share_of_atoms": 0.333, "formation_energy_eV_per_atom": -0.632, "structure_is_from": "the Materials Project"}], "energy_above_that_mixture_meV_per_atom": 8}, "structure": {"cell": {"a": 6.46, "b": 6.364, "c": 8.215, "alpha": 81.78, "beta": 104.48, "gamma": 98.45}, "sites": [["Cs", "1a", 0, 0, 0], ["Pa", "1f", 0.5, 0, 0.5], ["H", "2i", 0.1629, 0.589, 0.7302], ["Cl", "2i", 0.2207, 0.5487, 0.8931], ["Cl", "2i", 0.3239, 0.3175, 0.3268], ["Cl", "2i", 0.1293, 0.7758, 0.4516], ["Cl", "2i", 0.5509, 0.8893, 0.2273]], "relaxed_in": "r²SCAN+rVV10", "before_relaxation": {"source": "a calculated one from the Alexandria database", "space_group": "P-1", "cell": {"a": 6.96, "b": 7.153, "c": 9.469, "alpha": 93.05, "beta": 108.24, "gamma": 103.66}, "sites": [["Cs", "1a", 0, 0, 0], ["Pa", "1f", 0.5, 0, 0.5], ["H", "2i", 0.0247, 0.4314, 0.7384], ["Cl", "2i", 0.1705, 0.4842, 0.8705], ["Cl", "2i", 0.1853, 0.1385, 0.3951], ["Cl", "2i", 0.2475, 0.6656, 0.4774], ["Cl", "2i", 0.4922, 0.9206, 0.2304]]}}, "notes_on_the_results": {"notes": ["The crystal's relaxation moved far from the starting structure.", "The crystal's strongest bonds, judged by their lengths, formed chains before its relaxation, and now form a three-dimensional network. A bond that joins them, Cs–Cl, has shortened from 4.36 to 3.64 Å.", "Started from a learned potential's guess instead, DFT relaxes the crystal into another form, which isn't clearly lower.", "No moments survive from a start with parallel spins.", "The band gap is direct, at a point near k = (0.13, 0.41, 0.45). The conduction bands are as low at the zone-boundary point k = (0.5, −0.5, 0), to within 0.01 eV. Here k is in the reciprocal axes of the conventional cell."]}, "run_times": {"relaxation_and_ground_state": ["The learned potential PET-MAD, first guess at the structure, which DFT may not use (12 atoms): 13 s on 4 vCPUs (Intel Xeon).", "r²SCAN+rVV10 single point, 3 runs (12 atoms): from 7 s (120 k-points) to 9 s (32 k-points, spin-polarised) on 16 vCPUs (AMD EPYC), summing to 24 s.", "r²SCAN+rVV10 single point (12 atoms, 18 k-points): 18 s on 4 vCPUs (Intel Xeon).", "r²SCAN+rVV10 relaxation, 7 runs (12 atoms): from 7 s (24 k-points, 2 steps) to 59 s (30 k-points, 16 steps) on 16 vCPUs, summing to 2.5 min.", "r²SCAN+rVV10 single point with band energies, 2 runs (12 atoms, 32 k-points): 6 s (bands at 38 k-points) and 10 s (bands at 146 k-points) on 16 vCPUs (AMD EPYC).", "r²SCAN+rVV10 single point with band energies (12 atoms, 32 k-points, bands at 15 k-points): 27 s on 4 vCPUs (Intel Xeon).", "r²SCAN+rVV10+SOC single point with band energies, 2 runs (12 atoms, 18 k-points): 6 s (with a search for the band edges over many further k-points) and 8 s (bands at 15 k-points) on 16 vCPUs (AMD EPYC).", "Together these used 59 vCPU-minutes."]}}